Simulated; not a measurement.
{"property": "formation energy and charge levels of a defect in a 2D semiconductor or insulator", "host": "monolayer HfSe₂ (1T)", "formula": "HfSe2", "defect": "O on a site of Se", "symbol": "O_Se", "series": ["Atoms on a site of Se, in monolayer HfSe₂, with what is put in changing", "Monolayers with O on the site of an anion, with the host changing"], "method": "Plane-wave PAW DFT in our DFT code, on a free-standing monolayer that repeats only in its plane, with no symmetry and no vibrations. r²SCAN+rVV10 made 59 rough relaxations in a cell of 36 sites at one k-point, from different sites, remade bonds, random moves and net spins, and from the lowest neutral shapes among 120 relaxations in the learned potential PET-MAD and in another. r²SCAN+rVV10 relaxed the lowest few at each charge in the main cell of 108 sites at Γ, and HSE06, which has no dispersion here, relaxed the lowest few of those, and each charge's shape at the next. r²SCAN+rVV10 also tried HSE06's lowest. rev-vdW-DF2 relaxed only r²SCAN+rVV10's lowest, or failing that HSE06's. Each of these three functionals has its own lattice, which is held. Forces were brought under 0.025 eV/Å. The charges from −2 to +2 were tried. The screened hybrid is a single point on HSE06's structure. It is r²SCAN with a share of exact exchange that follows the sheet's calculated screening, from 8% at short range to 100% at long range. Spin–orbit coupling is only in the values that name it, which are single points with any moment along the normal. Each listed charge's lowest state in the main cell was tested by our DFT code's search for lower electronic states. A charged cell is corrected to a lone defect by our own form of the dielectric-slab correction (after Komsa and others, Phys. Rev. X 4, 031044), with r²SCAN+rVV10's static polarisabilities and the far atoms' potentials.", "lab_check_and_known_error": "This kind missed its lab check for levels, sites and ionisation energies, and passed it for the type of doping. The levels were measured by tunnelling in Mo and W dichalcogenides on substrates, while these sheets are free, and are themselves uncertain by 0.1 to 0.35 eV. With spin–orbit shifts added, HSE06's one-electron levels missed 21 measured depths by 0.30 eV on average (14% of the gap, against a mark of 10%), mostly by being shallower, and ordered 87% of clearly different pairs rightly. Its charge transition levels missed 12 by 0.29 eV (15%), the screened hybrid's by 0.27 (14%), and both ordered only 55% rightly. HSE06 had the measured type of doping in 24 of 26 cases, and the site, shape or spin in 10 of 14, some of them measured on thicker crystals, and two hosts' ionisation energies missed by 3% on average. Before doubtful measurements were set aside those were 25 of 29, 10 of 15 and, for three hosts, 6%. No formation energy was checked against a measurement. In r²SCAN+rVV10, and mostly in Mo and W dichalcogenides, a cell about twice as large moved formation energies and levels by 0.02 eV on average (under 1% of the mean energy or gap), though a shallow carrier's can move by 0.2. In that functional VASP repeated 49 formation energies to 0.02 eV on average (0.7% of their mean size), and 99 levels to under 0.01 eV (0.3% of the gap). In 59 cases from across this kind, a search with three times the starts found an HSE06 state that was over 0.1 eV lower (4% of a typical gap) at 10 of 195 charges, by up to 0.85 eV, though at none in a Mo or W dichalcogenide.", "definitions": "A defect counts as named while its guests stay near their sites and no other atom leaves its own by most of a bond. Other defects of the same atoms, such as swaps, weren't searched in full. Charge transition levels are thermodynamic, between the lowest shapes and spins found at each charge, and include the weakly screened energy of charging a sheet in vacuum. Of the band gaps, only the screened hybrid's and G₀W₀'s have that energy too, so a level just beyond another method's edge (a negative depth) can be inside a free sheet's gap. The screened hybrid's depths can be a few tenths of an eV too large, as its gap is mostly wider than G₀W₀'s and lacks spin–orbit coupling. A substrate or a dielectric would narrow the gap, and make donors and acceptors shallower. A carrier spreads over the cell if its mean weight on the outer half of the atoms is over 60% of that on all. A charge that is only such a carrier isn't counted, and a method that doesn't hold a charge has no value for its levels. A defect that is positive at mid-gap acts as a donor, and one that is negative as an acceptor, while a neutral one may still be a deep trap. There two charges are given where a level lies within 0.1 eV, and a neutral defect's spread carrier counts as given up. The screening length is 2π times the in-plane polarisability. One-electron levels are Kohn–Sham eigenvalues above that method's valence band, aligned by the far atoms with no charge correction. They're among the ten bands on either side of the last filled one, less those that spread over the cell. Without spin or spin–orbit coupling each holds two electrons. HSE06's solid reservoirs have r²SCAN+rVV10's cells, which are scaled to its own minimum unless they hold layers, chains or molecules. In a limit that is rich in one of the host's elements, the monolayer sets the other's, and no further compound is considered. A method in which the monolayer is unstable against its elements has no such limits. Heights count from the bent sheet, and nearest atoms are in Å from the defect's middle, with z along the normal. Moments are Hirshfeld's. A small v is a vacancy.", "notes": ["In r²SCAN+rVV10 the level to the charge +2 lies well inside the valence band, and isn't listed.", "At the charge +1, r²SCAN+rVV10 didn't hold a further hole at the defect.", "At the charge -1, r²SCAN+rVV10 didn't hold a further electron at the defect.", "At the charge -2, r²SCAN+rVV10 didn't hold a further electron at the defect."], "host_values": {"lattice_constants_Å": {"HSE06": [3.771], "r²SCAN+rVV10": [3.755], "rev-vdW-DF2": [3.75]}, "bonds_in_HSE06_Å": {"Hf–Se": [2.68]}, "band_gap_eV": {"HSE06": 1.36, "screened hybrid": 2.06, "r²SCAN+rVV10": 0.95, "rev-vdW-DF2": 0.57, "r²SCAN+rVV10 with spin–orbit coupling": 0.78, "G₀W₀ from r²SCAN, on HSE06's structure": 2.03}, "valence_band_from_the_vacuum_eV": {"HSE06": -6.14, "screened hybrid": -6.49, "r²SCAN+rVV10": -5.9, "rev-vdW-DF2": -5.69, "r²SCAN+rVV10 with spin–orbit coupling": -5.71}, "static_screening_length_in_r²SCAN+rVV10_Å": 133.8, "formation_energy_eV_per_formula_unit": {"HSE06": -4.65, "r²SCAN+rVV10": -4.4, "rev-vdW-DF2": -3.82}}, "formation_energy_when_neutral_eV": {"from O₂ gas and solid Se (P3_121)": {"HSE06": -2.58, "r²SCAN+rVV10": -2.87, "rev-vdW-DF2": -2.98}, "on the two limits": "They are lower bounds, since a guest's own compounds with the host's elements may form first, which can raise them by several eV.", "Hf-rich, with O from O₂ gas": {"HSE06": -4.9, "r²SCAN+rVV10": -5.07, "rev-vdW-DF2": -4.89}, "Se-rich, with O from O₂ gas": {"HSE06": -2.58, "r²SCAN+rVV10": -2.87, "rev-vdW-DF2": -2.98}}, "charge_with_the_Fermi_level_at_mid_gap": {"HSE06": "0", "screened hybrid": "0", "r²SCAN+rVV10": "0", "rev-vdW-DF2": "0"}, "charges_stable_within_the_gap": {"HSE06": [0], "screened hybrid": [0]}, "charge_transition_levels": [], "agreement_of_the_methods": "HSE06, r²SCAN+rVV10 and rev-vdW-DF2 agree on the sign of the formation energy from the elements, and span 0.40 eV, or 13% of the largest. HSE06, screened hybrid, r²SCAN+rVV10 and rev-vdW-DF2 agree on its charge at mid-gap.", "states": [{"charge": 0, "method": "HSE06", "net_spin_μB": 0, "structure": "One O lies 0.99 Å inwards from a site of Se, with 3 Hf at 2.11 Å.", "Bader_charges_e": ["O -1.36"], "one_electron_levels_in_the_gap_eV": {"HSE06": [], "r²SCAN+rVV10 with spin–orbit coupling": []}, "nearest_atoms": ["O 0.00 0.00 0.44", "Hf 0.00 -2.01 -0.18", "Hf 1.74 1.01 -0.18", "Hf -1.75 1.01 -0.18", "Se -1.96 -1.13 -1.78", "Se 1.96 -1.13 -1.78", "Se 0.00 2.27 -1.78", "Se -1.83 3.15 1.43", "Se 1.82 -3.16 1.43", "Se 3.65 0.01 1.43", "Se 1.83 3.15 1.43", "Se -1.82 -3.17 1.43", "Se -3.65 0.01 1.43"]}], "run_times": ["r²SCAN+rVV10 single point in our DFT code (36 atoms): 17 s on 4 vCPUs (AMD EPYC).", "r²SCAN+rVV10 rough relaxations of the search, up to eight in turn, in our DFT code, 14 runs (36 atoms): 38 to 898 s each on 4 vCPUs (AMD EPYC, Intel Xeon).", "relaxations with a learned potential, and not DFT (36 atoms): 7 s on one shared H100.", "relaxations with the learned potential PET-MAD, and not DFT (36 atoms): 64 s on 16 vCPUs (AMD EPYC).", "r²SCAN+rVV10 single point in our DFT code, 3 runs (108 atoms): 76 to 139 s each on 16 vCPUs (AMD EPYC).", "r²SCAN+rVV10 relaxation in our DFT code, 6 runs (108 atoms): 126 to 409 s each on 16 vCPUs (AMD EPYC, Intel Xeon).", "HSE06 single point in our DFT code (108 atoms): 19 s on one H100.", "HSE06 relaxation in our DFT code (108 atoms): 17 s on one H200.", "HSE06 search for a lower electronic state in our DFT code (108 atoms): 74 s on one H200.", "r²SCAN+rVV10 search for a lower electronic state in our DFT code (108 atoms): 359 s on 16 vCPUs (AMD EPYC).", "screened hybrid single point in our DFT code (108 atoms): 45 s on one H200.", "screened hybrid single point with a search for a lower electronic state in our DFT code (108 atoms): 78 s on one H200.", "rev-vdW-DF2 single point in our DFT code (108 atoms): 130 s on 16 vCPUs (AMD EPYC).", "rev-vdW-DF2 relaxation with a search for a lower electronic state in our DFT code (108 atoms): 162 s on 16 vCPUs (Intel Xeon).", "r²SCAN+rVV10 spin–orbit single point in our DFT code (108 atoms): 25 s on one H200.", "r²SCAN+rVV10 spin–orbit single point with a search for a lower electronic state in our DFT code (108 atoms): 29 s on one H200."]}